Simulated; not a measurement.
{"material": "amorphous SiO₂/largely crystalline HfO₂ with an oxide layer of 50% Gd and 50% Sm", "family": "dipole layers between amorphous silica and largely crystalline hafnia", "design": {"dopant": "Sm", "codopant": "Gd", "share": 50}, "added_cations_1e14_per_cm2": {"Gd": 3.63, "Sm": 3.63}, "method": "Learned potentials made this structure. NEP89 quenched the two films, and PET-MAD relaxed them, and then, with every mass set to 25 u, melted the middle of the stack at 5000 K, held it at 3200 K for 4.5 ps, cooled it to 1400 K in 9 ps and then to 100 K, and relaxed it. r²SCAN in VASP at 420 eV (PAW, Γ point, dipole correction) then relaxed it for up to 12 steps, towards 0.12 eV/Å. Atoms tagged 0 stayed where the potentials put them, and those tagged 2 moved as one body. A threshold shift is the vacuum step of a blank, which is the same stack with a layer of HfO₂, less this stack's. The learned potential is poor for open 4f shells, so it melted Y in place of Gd, and only the DFT relaxation tells the two apart. There Gd is trivalent, with its 4f electrons held in the core, so their levels are left out of the gap. The learned potential is poor for open 4f shells, so it melted Y in place of Sm, and only the DFT relaxation tells the two apart. There Sm is trivalent, with its 4f electrons held in the core, so their levels are left out of the gap. Our DFT code has no PAW file of Eu, Gd or Yb with 4f in the core, so VASP calculated these cells. The undoped ones are our DFT code's.", "check_against_measurements": "This method missed its check: for six elements, differences between mean shifts were 0.32 V off, where 0.25 was allowed and predicting no change gives 0.44. That supports a large change's direction, and not its size. The other quantities are unchecked. Measured with Gd alone, in other stacks: about −0.35 V from a cap of unknown dose, though +0.11 V without the gate's silicon overlayer (Caraveo-Frescas et al., Applied Physics Letters, 2012). No measured shift was compared for Sm.", "limits": "There is no silicon channel, gate metal or fixed charge, and the layer was put at the interface by hand. The potentials have no explicit long-range electrostatics. PET-MAD's energies favour large dipoles more than r²SCAN's do, so it probably exaggerates differences between layers. The slab's free faces can set its gap. The melt's height is fixed by an assumed volume for each oxide, which the added thickness mostly repeats.", "note": "This is one small glass. Its step scatters from glass to glass by 0.6 to 1.2 V, depending on the layer, so only the mean of many is a prediction. A state's shares are of its weight inside VASP's PAW spheres, and another division would give other shares.", "caution": "Some of these results are doubtful; see the notes after them.", "zero_of_the_shifts": "The blank only adds HfO₂ to HfO₂, which should shift nothing, yet its vacuum step lies 0.26 ± 0.05 V from that of the stack with no layer, for an unknown cause. So the zero of these shifts is unsure by about that much, and those from the blank were mostly more negative than the measured ones.", "threshold_shift_of_all_cells_V": {"mean": -0.564, "standard_error": 0.083, "cells": 127, "mean_from_the_stack_with_no_layer": -0.296}, "r2SCAN": {"vacuum_step_hafnia_less_silica_eV": -1.993, "slab_gap_eV": 3.469, "highest_filled_state_shares": {"O": 0.94, "Si": 0.0, "Hf": 0.01, "Sm": 0.01, "Gd": 0.03}, "lowest_empty_state_shares": {"O": 0.15, "Si": 0.0, "Hf": 0.85, "Sm": 0.0, "Gd": 0.0}, "threshold_shift_V": 0.597, "largest_force_left_eV_per_angstrom": 0.076, "dopants": {"Gd": {"effective_coordination_number": 5.57, "oxygen_bond_angstrom": 2.321, "share_of_its_oxygens_on_Si": 0.33, "share_of_its_oxygens_on_Hf": 0.61}, "Sm": {"effective_coordination_number": 4.74, "oxygen_bond_angstrom": 2.278, "share_of_its_oxygens_on_Si": 0.47, "share_of_its_oxygens_on_Hf": 0.47}}, "Si_O_Si_bridges": 43, "oxygens_on_one_Si": 10, "O_O_bonds": 0}, "structure_from_the_learned_potentials": {"cell_angstrom": [10.5, 10.5, 29.0], "elements": "O O Si O Si O O O O O Si Si O O O O O O O Si O O Si O O O O O Si O O O O Si O Si O Si O O Si O O O Si O O O Si O Si Si Si Si Si O O O O O O O O O Si Si Si Si O Si O Si O O O Hf O O O O O O O Hf Hf O O O O O Hf Hf O O O O O O Hf Hf O O Hf O Hf O O Hf Hf O Hf Hf O O Hf O Hf O O Hf O O O O O O Hf O Hf O O Hf O O O Hf O Hf Hf O O Hf Hf O Sm O O Sm Sm Gd Sm O Gd O Gd O O O O O O Gd O O", "tags": "11101100100001111100010011001010101110101001101101000000001100000111111121221212111222211121221111211111122112211222122221212222112211121122211211111111111111111111", "positions_angstrom": [[0.033, 3.198, 12.09], [10.378, 4.042, 9.376], [1.873, 0.614, 9.34], [2.556, 7.418, 8.548], [10.357, 2.855, 10.532], [7.176, 0.017, 12.097], [2.048, 0.667, 7.721], [3.734, 3.728, 5.788], [1.494, 9.585, 9.673], [0.396, 8.59, 7.504], [4.088, 7.032, 8.198], [5.14, 9.681, 6.669], [4.251, 5.845, 7.111], [2.416, 0.885, 13.054], [4.78, 1.436, 12.333], [7.124, 2.52, 12.696], [0.127, 7.424, 9.778], [0.575, 7.497, 12.32], [7.866, 5.01, 7.399], [4.957, 4.532, 6.472], [5.914, 10.472, 7.871], [8.248, 0.016, 9.094], [1.022, 4.642, 8.362], [4.654, 8.32, 7.408], [6.413, 1.638, 10.229], [6.493, 8.93, 10.112], [7.579, 8.41, 7.7], [7.849, 2.363, 8.138], [7.416, 2.219, 14.337], [9.134, 9.117, 5.627], [4.51, 4.294, 10.508], [1.551, 3.405, 7.45], [6.96, 4.503, 9.701], [1.189, 8.236, 8.852], [8.67, 8.386, 11.528], [9.855, 7.278, 11.224], [6.187, 8.301, 12.794], [7.139, 3.821, 8.218], [2.757, 7.667, 13.577], [9.204, 5.132, 5.256], [1.766, 6.552, 12.903], [6.347, 9.361, 5.594], [3.873, 10.435, 5.996], [2.241, 4.89, 9.415], [7.12, 8.922, 11.651], [7.524, 7.031, 5.512], [9.269, 5.824, 11.39], [0.8, 1.665, 9.904], [2.306, 0.413, 6.138], [3.19, 0.861, 10.294], [7.704, 5.474, 5.85], [7.001, 9.549, 8.694], [0.225, 5.644, 5.643], [2.143, 3.384, 5.908], [7.676, 8.526, 6.074], [5.615, 3.677, 7.689], [6.231, 4.824, 5.444], [2.024, 1.841, 5.404], [5.037, 6.582, 9.451], [8.876, 2.196, 10.528], [0.423, 7.21, 5.187], [0.58, 5.734, 7.237], [1.295, 9.807, 5.472], [1.266, 4.502, 5.079], [0.193, 8.676, 5.912], [5.712, 5.369, 10.359], [2.957, 4.494, 10.824], [7.88, 1.519, 9.501], [2.63, 5.732, 11.803], [6.36, 1.37, 11.815], [2.654, 3.071, 11.578], [3.199, 1.546, 11.764], [9.194, 6.956, 22.086], [4.0, 0.224, 20.259], [7.444, 9.709, 23.86], [5.697, 8.42, 23.48], [5.364, 7.955, 18.946], [2.198, 4.436, 21.897], [10.489, 3.577, 19.088], [3.948, 2.026, 23.919], [0.534, 6.26, 16.448], [4.545, 2.347, 16.701], [2.341, 5.339, 17.948], [9.2, 3.177, 23.485], [0.446, 0.592, 22.386], [5.702, 4.428, 21.9], [0.45, 2.026, 23.913], [6.95, 3.669, 14.877], [0.447, 0.495, 20.23], [6.077, 5.356, 17.914], [9.195, 8.421, 23.479], [9.225, 9.988, 19.555], [3.941, 9.71, 23.854], [7.445, 7.268, 23.907], [2.532, 0.227, 18.021], [5.307, 10.393, 18.027], [3.829, 5.355, 20.246], [0.322, 8.672, 19.057], [7.446, 5.837, 22.38], [5.962, 9.649, 19.818], [7.49, 0.429, 20.262], [6.205, 5.756, 11.828], [2.056, 4.847, 15.698], [2.251, 8.193, 16.588], [2.07, 9.804, 19.761], [3.943, 7.27, 23.906], [3.946, 4.466, 23.852], [2.016, 4.398, 19.673], [4.091, 8.829, 17.308], [0.442, 9.712, 23.851], [3.944, 5.839, 22.38], [6.971, 7.275, 17.868], [7.444, 5.499, 20.258], [7.45, 2.024, 23.921], [3.947, 0.592, 22.392], [0.448, 4.467, 23.848], [9.338, 6.988, 15.675], [5.7, 9.679, 21.902], [2.197, 6.959, 22.082], [5.7, 3.174, 23.487], [2.199, 1.706, 22.098], [9.371, 0.472, 17.824], [5.696, 6.953, 22.09], [2.895, 8.147, 19.016], [2.194, 9.682, 21.896], [9.198, 4.431, 21.897], [2.199, 3.178, 23.482], [5.699, 1.703, 22.105], [4.181, 1.585, 18.483], [2.511, 2.656, 18.953], [9.197, 1.707, 22.1], [7.448, 0.589, 22.393], [0.545, 5.948, 20.094], [6.509, 0.999, 14.858], [7.752, 8.576, 19.303], [2.195, 8.422, 23.476], [8.799, 6.124, 17.906], [5.628, 4.685, 19.77], [0.445, 5.841, 22.375], [7.451, 4.465, 23.855], [9.19, 9.682, 21.9], [9.321, 5.094, 19.52], [1.346, 7.181, 18.059], [0.446, 7.271, 23.902], [1.714, 9.333, 14.724], [8.297, 6.039, 14.409], [1.21, 5.489, 13.997], [7.956, 4.849, 12.657], [4.264, 1.3, 14.747], [4.842, 7.569, 14.267], [5.369, 4.299, 16.156], [3.959, 5.639, 15.32], [8.986, 10.362, 15.712], [2.865, 3.132, 14.756], [0.716, 1.829, 17.62], [0.701, 3.393, 16.134], [5.481, 7.705, 16.409], [10.128, 8.651, 14.908], [8.97, 1.834, 14.55], [3.923, 9.705, 15.334], [5.456, 2.826, 19.367], [0.79, 2.407, 14.067], [0.683, 0.63, 15.538], [8.082, 8.329, 16.527]]}, "structure_after_r2SCAN": {"cell_angstrom": [10.5, 10.5, 29.0], "elements": "O O Si O Si O O O O O Si Si O O O O O O O Si O O Si O O O O O Si O O O O Si O Si O Si O O Si O O O Si O O O Si O Si Si Si Si Si O O O O O O O O O Si Si Si Si O Si O Si O O O Hf O O O O O O O Hf Hf O O O O O Hf Hf O O O O O O Hf Hf O O Hf O Hf O O Hf Hf O Hf Hf O O Hf O Hf O O Hf O O O O O O Hf O Hf O O Hf O O O Hf O Hf Hf O O Hf Hf O Sm O O Sm Sm Gd Sm O Gd O Gd O O O O O O Gd O O", "tags": "11101100100001111100010011001010101110101001101101000000001100000111111121221212111222211121221111211111122112211222122221212222112211121122211211111111111111111111", "positions_angstrom": [[0.044, 3.382, 11.984], [10.319, 4.054, 9.303], [1.869, 0.628, 9.331], [2.556, 7.418, 8.548], [10.348, 2.901, 10.477], [7.215, 0.082, 12.052], [2.048, 0.667, 7.721], [3.734, 3.728, 5.788], [1.476, 9.601, 9.676], [0.396, 8.59, 7.504], [4.088, 7.032, 8.198], [5.14, 9.681, 6.669], [4.251, 5.845, 7.111], [2.49, 0.969, 13.022], [4.834, 1.493, 12.247], [7.14, 2.568, 12.618], [0.168, 7.38, 9.741], [0.706, 7.61, 12.247], [7.866, 5.01, 7.399], [4.957, 4.532, 6.472], [5.914, 10.472, 7.871], [8.271, 0.003, 9.062], [1.022, 4.642, 8.362], [4.654, 8.32, 7.408], [6.431, 1.643, 10.153], [6.542, 8.934, 10.125], [7.579, 8.41, 7.7], [7.849, 2.363, 8.138], [7.609, 2.302, 14.211], [9.134, 9.117, 5.627], [4.519, 4.246, 10.418], [1.551, 3.405, 7.45], [6.974, 4.517, 9.702], [1.189, 8.236, 8.852], [8.871, 8.621, 11.414], [9.951, 7.408, 11.198], [6.52, 8.261, 12.775], [7.139, 3.821, 8.218], [2.919, 7.804, 13.42], [9.204, 5.132, 5.256], [1.922, 6.676, 12.8], [6.347, 9.361, 5.594], [3.873, 10.435, 5.996], [2.213, 4.877, 9.428], [7.29, 8.999, 11.602], [7.524, 7.031, 5.512], [9.266, 6.014, 11.416], [0.838, 1.721, 9.896], [2.306, 0.413, 6.138], [3.204, 0.891, 10.264], [7.704, 5.474, 5.85], [7.001, 9.549, 8.694], [0.225, 5.644, 5.643], [2.143, 3.384, 5.908], [7.676, 8.526, 6.074], [5.615, 3.677, 7.689], [6.231, 4.824, 5.444], [2.024, 1.841, 5.404], [5.034, 6.579, 9.451], [8.913, 2.15, 10.517], [0.423, 7.21, 5.187], [0.58, 5.734, 7.237], [1.295, 9.807, 5.472], [1.266, 4.502, 5.079], [0.193, 8.676, 5.912], [5.703, 5.355, 10.345], [2.991, 4.516, 10.798], [7.917, 1.503, 9.471], [2.749, 5.811, 11.716], [6.401, 1.42, 11.734], [2.679, 3.123, 11.622], [3.251, 1.597, 11.715], [9.467, 7.323, 21.916], [4.259, 0.577, 20.12], [7.717, 10.075, 23.689], [5.97, 8.786, 23.31], [5.613, 8.299, 18.876], [2.471, 4.803, 21.726], [10.773, 3.929, 18.995], [4.221, 2.393, 23.748], [0.764, 6.625, 16.291], [4.838, 2.629, 16.622], [2.553, 5.663, 17.801], [9.473, 3.544, 23.314], [0.719, 0.959, 22.215], [5.975, 4.794, 21.729], [0.723, 2.393, 23.743], [7.104, 3.726, 14.767], [0.717, 0.833, 20.078], [6.376, 5.668, 17.847], [9.468, 8.787, 23.308], [9.482, 10.306, 19.442], [4.214, 10.077, 23.684], [7.718, 7.635, 23.736], [2.807, 0.54, 17.886], [5.534, 10.695, 17.885], [4.096, 5.686, 20.083], [0.574, 9.016, 18.918], [7.719, 6.204, 22.21], [6.235, 10.005, 19.664], [7.756, 0.786, 20.124], [6.121, 5.739, 11.836], [2.202, 5.109, 15.619], [2.495, 8.501, 16.486], [2.325, 10.125, 19.603], [4.216, 7.637, 23.736], [4.219, 4.832, 23.681], [2.275, 4.729, 19.526], [4.335, 9.103, 17.195], [0.714, 10.078, 23.68], [4.217, 6.206, 22.21], [7.201, 7.573, 17.822], [7.704, 5.875, 20.116], [7.723, 2.391, 23.75], [4.22, 0.959, 22.222], [0.721, 4.834, 23.677], [9.469, 7.232, 15.622], [5.973, 10.045, 21.731], [2.47, 7.325, 21.912], [5.973, 3.541, 23.316], [2.472, 2.073, 21.927], [9.562, 0.774, 17.735], [5.969, 7.319, 21.919], [3.125, 8.461, 18.892], [2.466, 10.049, 21.726], [9.471, 4.798, 21.726], [2.472, 3.545, 23.312], [5.972, 2.07, 21.934], [4.432, 1.907, 18.38], [2.789, 3.009, 18.796], [9.47, 2.073, 21.93], [7.72, 0.956, 22.223], [0.809, 6.292, 19.96], [6.847, 1.043, 14.855], [8.003, 8.923, 19.202], [2.468, 8.789, 23.305], [9.078, 6.45, 17.803], [5.892, 4.998, 19.654], [0.718, 6.208, 22.204], [7.724, 4.831, 23.684], [9.463, 10.048, 21.729], [9.591, 5.417, 19.413], [1.572, 7.51, 17.92], [0.719, 7.638, 23.732], [1.828, 9.562, 14.516], [8.279, 6.203, 14.551], [1.351, 5.607, 13.885], [7.985, 4.956, 12.696], [4.49, 1.518, 14.702], [5.0, 7.784, 14.195], [5.602, 4.641, 16.048], [4.06, 5.905, 15.182], [9.104, 10.618, 15.627], [3.046, 3.365, 14.763], [0.93, 2.1, 17.494], [0.82, 3.705, 16.031], [5.68, 7.885, 16.37], [10.201, 8.873, 14.762], [9.189, 2.066, 14.326], [4.188, 9.862, 15.202], [5.708, 3.154, 19.238], [0.955, 2.692, 13.946], [0.839, 0.902, 15.477], [8.264, 8.6, 16.471]]}, "notes_on_the_results": {"known_limit": "Where our DFT code holds a lanthanide's 4f shell in the core, it uses pslibrary's PAW files with an added f projector. That projector was set by agreement with VASP, so a repeat in VASP isn't wholly independent. "}, "run_times": ["melt and quench of 2 cells with the learned potential PET-MAD, 64 runs (164 atoms): 3,923 to 6,856 s each on 4 vCPUs (AMD EPYC).", "r²SCAN relaxation in VASP, 127 runs (164 atoms): 1,276 to 7,498 s each on 16 vCPUs (AMD EPYC, Intel Xeon).", "HSE06 single point in VASP, 4 runs (164 atoms): 1,474 to 2,266 s each on 16 vCPUs (AMD EPYC)."]}